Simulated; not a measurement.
{"formula": "Rb4H3Cl", "space_group": "Cmmm", "property": "orbital make-up of the electronic states", "method": {"name": "r²SCAN+rVV10, with Löwdin's projections of the states", "program": "our DFT code", "known_error": "In our tests on 61 crystals, our DFT code and VASP agreed within 0.05 eV on a centre and 1 point on a share nine times in ten, but another choice of orbitals often changes a share by 10 to 60% of itself, and typically moves a centre by 0.1 eV, or by 0.3 for an early metal's d and 0.7 for a metal's p."}, "notes": ["Our DFT code projects the states on free atoms' orbitals, made orthogonal by Löwdin's method, and our own script averages over energy, so counts and shares are approximate.", "A shell's centre is the mean energy of the middle 80% of its filled states, over all its element's atoms, and its marks are the means around their 10% and 90% points. Its count includes its share of the bonds, so a formally empty shell has one too.", "Energies are from the valence-band top, and states are counted down to −12 eV, or −17 for Rb 4p and Cl 3p. A shell may have gaps between its marks, so its centre is a mean and needn't be a level. Weight in a distant band can pull a mark far out, and the centre too.", "The shares of the highest filled and the lowest empty state are means over any states that are degenerate with them. Those within 0.3 eV can differ, since a flatter band nearby can outweigh that state.", "These states are calculated without spin–orbit coupling, which would split Rb 4p.", "The remaining notes are on the crystal's structure and ground state.", "The gap in r²SCAN+rVV10 is typically 20 to 30% too narrow, by our tests."], "caution": "Some of these results are doubtful; see the notes after them.", "structure": {"cell": {"a": 8.709, "b": 12.31, "c": 4.34}, "sites": [["Rb", "4g", 0.2683, 0, 0], ["Rb", "4j", 0, 0.2586, 0.5], ["H", "2c", 0.5, 0, 0.5], ["H", "4e", 0.25, 0.25, 0], ["Cl", "2d", 0, 0, 0.5]], "relaxed_in": "r²SCAN+rVV10", "starting_structure": "a calculated one from the Alexandria database"}, "values": {"filled_shells": {"Rb 4p": {"electrons_per_atom": 6.0, "centre_eV": -10.55, "lower_mark_eV": -10.8, "upper_mark_eV": -10.4}, "H 1s": {"electrons_per_atom": 1.6, "centre_eV": -0.47, "lower_mark_eV": -0.9, "upper_mark_eV": -0.2}, "Cl 3p": {"electrons_per_atom": 5.8, "centre_eV": -2.87, "lower_mark_eV": -3.0, "upper_mark_eV": -2.7}}, "shares_within_0.3_eV_of_the_valence_band_top_percent": {"H 1s": 88, "the rest": 12}, "shares_within_0.3_eV_of_the_conduction_band_bottom_percent": {"H 1s": 3, "Cl 3p": 2, "the rest": 96}, "shares_of_the_highest_filled_state_percent": {"H 1s": 95, "the rest": 5}, "shares_of_the_lowest_empty_state_percent": {"Cl 3p": 2, "the rest": 98}}, "ground_state": {"method": "r²SCAN+rVV10", "program": "our DFT code", "energy_above_hull_meV_per_atom": 15, "magnetic_order": "none"}, "notes_on_the_results": {"notes": ["The highest energy at which Rb 4p holds most of the states is −10.38 eV, and the next band begins 7.30 eV above that.", "The rest of the states lies in shells that aren't named, such as most elements' outer s, or in no orbital, as between the atoms. At the conduction-band bottom it is so large that the named shells are a poor description. Most metals' empty p shells aren't projected on, so their neighbours' counts and shares take in part of that weight."]}, "run_times": {"this_property": ["Our DFT code, r²SCAN+rVV10 single point with density of states (8 atoms, 96 k-points, 832-point k-mesh for the density of states): 16 s on 16 vCPUs (Intel Xeon)."]}}